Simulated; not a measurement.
{"formula": "Zr3Ni20B6", "space_group": "Fm-3m", "property": "orbital make-up of the electronic states", "method": {"name": "r²SCAN, with Löwdin's projections of the states", "program": "our DFT code", "known_error": "In our tests on 61 crystals, our DFT code and VASP agreed within 0.05 eV on a centre and 1 point on a share nine times in ten, but another choice of orbitals often changes a share by 10 to 60% of itself, and typically moves a centre by 0.1 eV, or by 0.3 for an early metal's d and 0.7 for a metal's p."}, "notes": ["Our DFT code projects the states on free atoms' orbitals, made orthogonal by Löwdin's method, and our own script averages over energy, so counts and shares are approximate.", "A shell's centre is the mean energy of the middle 80% of its filled states, over all its element's atoms, and its marks are the means around their 10% and 90% points. Its count includes its share of the bonds, so a formally empty shell has one too.", "Energies are from the Fermi level, and states are counted down to −12 eV, or −17 for Zr 4d and B 2p. A shell may have gaps between its marks, so its centre is a mean and needn't be a level. Weight in a distant band can pull a mark far out, and the centre too.", "Densities of states are of both spins, and are converged to about 5%, except beside narrow peaks and in dips. Those at the Fermi level are averaged over about 0.1 eV, so beside a steep edge they take in its tail.", "The rest of the states lies in shells that aren't named, such as most elements' outer s, or in no orbital, as between the atoms. Most metals' empty p shells aren't projected on, so their neighbours' counts and shares take in part of that weight."], "values": {"filled_shells": {"Zr 4d": {"electrons_per_atom": 3.1, "centre_eV": -3.23, "lower_mark_eV": -6.1, "upper_mark_eV": -1.0}, "Ni 3d": {"electrons_per_atom": 8.8, "centre_eV": -2.25, "lower_mark_eV": -4.2, "upper_mark_eV": -0.7}, "B 2p": {"electrons_per_atom": 2.9, "centre_eV": -4.65, "lower_mark_eV": -6.5, "upper_mark_eV": -1.9}}, "states_at_the_fermi_level_per_eV_per_atom": 0.65, "mean_states_per_eV_per_atom_in_ranges_from_the_fermi_level": {"−1.5 to 0 eV": 1.43, "−0.3 to 0 eV": 0.6, "0 to 0.3 eV": 0.61, "0 to 1.5 eV": 0.36}, "shares_at_the_fermi_level_percent": {"Ni 3d": 68, "Zr 4d": 11, "B 2p": 11, "the rest": 11}, "states_at_the_fermi_level_per_eV_per_atom_of_its_element": {"Zr 4d": 0.69, "Ni 3d": 0.64, "B 2p": 0.34}}, "structure": {"cell": {"a": 10.599}, "sites": [["Zr", "4a", 0, 0, 0], ["Zr", "8c", 0.25, 0.25, 0.25], ["Ni", "32f", 0.3863, 0.3863, 0.3863], ["Ni", "48h", 0, 0.1725, 0.1725], ["B", "24e", 0.2669, 0, 0]], "relaxed_in": "r²SCAN", "starting_structure": "a calculated one from the Materials Project"}, "ground_state": {"method": "r²SCAN", "program": "our DFT code", "energy_above_hull_meV_per_atom": 0, "magnetic_order": "none"}, "notes_on_the_results": {"notes": ["Within 1.5 eV of the Fermi level the density of states, per eV and atom and averaged over about 0.1 eV, is highest (2.32) at −1.30 eV. Within 1.5 eV of the Fermi level it is lowest (0.20) at +0.45 eV."]}, "run_times": {"this_property": ["Our DFT code, r²SCAN single point with density of states (29 atoms, 6×6×6 k-mesh, 11×11×11 k-mesh for the density of states): 35 s on 16 vCPUs (AMD EPYC)."]}}